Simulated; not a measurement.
{"formula": "Zr5Al4", "space_group": "P6_3/mcm", "property": "surface energy and work function", "of": {"face": "(1 0 -1 1)", "terminations": ["Al, with Zr at 0.18 Å and Al at 0.54 Å beneath it as cut", "Zr, with Al at 0.36 Å beneath it as cut"]}, "method": {"name": "r²SCAN on a slab", "program": "dft", "known_error": "In our r²SCAN tests, work functions were 0.2 eV too low on average and up to 0.7 (37 faces of 16 crystals), and five elements' mean surface energies within 21% of measurement; compounds' are untested."}, "notes": ["The surface stress is rough: in our test on one face of a metal, it went from 0.8 to 1.9 N/m with the mesh and the thickness.", "The cut breaks 26.7 Zr–Al (2.85 to 3.04 Å), 10.2 Zr–Zr (2.90 to 3.34 Å) and 1.3 Al–Al (2.90 Å) bonds per nm², for the two new faces together.", "The slab's two sides differ, so its energy and stress are their means, and any pair of numbers is in the order of the terminations.", "The slab is bare and stoichiometric. A learned potential (PET-OMat) chose its cut and starting positions, from which r²SCAN relaxed it, with its middle held. A reconstruction may have been missed, and no other thickness was tried."], "caution": "Some of these results are doubtful; see the notes after them.", "structure": {"cell": {"a": 8.441, "c": 5.794}, "sites": [["Zr", "4d", "1/3", "2/3", 0], ["Zr", "6g", 0.2902, 0, 0.25], ["Al", "2b", 0, 0, 0], ["Al", "6g", 0.63, 0, 0.25]], "relaxed_in": "r²SCAN", "starting_structure": "a calculated one from the Materials Project", "slab": {"atoms": 54, "thickness_A": 13.6, "surface_cell": {"a": 8.44, "b": 10.24, "gamma": 65.7}}}, "values": {"mean_surface_energy_J_per_m2": 1.88, "work_function_eV": [3.9, 3.67], "mean_tensile_surface_stress_averaged_over_directions_N_per_m": 2.2, "outer_atoms_move_out_from_slab_middle_A": [{"Al": -0.15}, {"Zr": -0.35}]}, "ground_state": {"method": "r²SCAN", "program": "dft", "energy_above_hull_meV_per_atom": 64, "magnetic_order": "none"}, "notes_on_the_results": {"notes": ["Relaxing moves Al atoms by up to 1.4 Å, so the values are of a face that has rearranged, and may no longer end as it was cut.", "Another cut of this face gives 1.9 J/m²."]}, "run_times": {"this_property": ["The learned potential PET-OMat, first guess at the structure, which DFT may not use (18 atoms): 10 s on 4 vCPUs (Intel Xeon).", "The learned potential PET-OMat, screening and relaxations of candidate slabs, 4 runs: from 85 s (at most 112 atoms, 1 face) to 5.6 min (at most 112 atoms, 11 faces) on 16 vCPUs, summing to 11 min.", "r²SCAN relaxation in a fixed cell, 5 runs (cell with vacuum): from 24 s (36 atoms, 35 k-points, 5 steps) to 4.1 min (108 atoms, 10 k-points, 6 steps) on 16 vCPUs (AMD EPYC), summing to 10 min.", "r²SCAN single point, 10 runs: from 14 s (18 atoms, 588 k-points) to 2.5 min (108 atoms, 21 k-points, cell with vacuum) on 16 vCPUs (AMD EPYC), summing to 11 min.", "Together these used 8.5 vCPU-hours.", "These runs were for 5 cuts of its faces together."]}}